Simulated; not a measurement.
{"material": "amorphous SiO₂/largely crystalline HfO₂ with an oxide layer of 50% Hg and 50% Zr", "family": "dipole layers between amorphous silica and largely crystalline hafnia", "design": {"dopant": "Zr", "codopant": "Hg", "share": 50}, "added_cations_1e14_per_cm2": {"Hg": 3.63, "Zr": 3.63}, "method": "Learned potentials made this structure. NEP89 quenched the two films, and PET-MAD relaxed them, and then, with every mass set to 25 u, melted the middle of the stack at 5000 K, held it at 3200 K for 4.5 ps, cooled it to 1400 K in 9 ps and then to 100 K, and relaxed it. r²SCAN at 500 eV (PAW, Γ point, dipole correction) then relaxed it for up to 12 steps, towards 0.12 eV/Å. Atoms tagged 0 stayed where the potentials put them, and those tagged 2 moved as one body. The undoped stacks' and crystalline oxides' values were calculated beforehand in the DFT code, with the same PAW files. A threshold shift is the vacuum step of a blank, which is the same stack with a layer of HfO₂, less this stack's.", "check_against_measurements": "This method missed its check: for six elements, differences between mean shifts were 0.32 V off, where 0.25 was allowed and predicting no change gives 0.44. That supports a large change's direction, and not its size. The other quantities are unchecked. No measured shift was compared for Hg. No measured shift was compared for Zr.", "limits": "There is no silicon channel, gate metal or fixed charge, and the layer was put at the interface by hand. The potentials have no explicit long-range electrostatics. PET-MAD's energies favour large dipoles more than r²SCAN's do, so it probably exaggerates differences between layers. The slab's free faces can set its gap. The melt's height is fixed by an assumed volume for each oxide, which the added thickness mostly repeats.", "note": "This is one small glass. Its step scatters from glass to glass by 0.6 to 1.2 V, depending on the layer, so only the mean of many is a prediction. A state's shares are as the DFT code divides it among the atoms, and another division would give other shares.", "zero_of_the_shifts": "The blank only adds HfO₂ to HfO₂, which should shift nothing, yet its vacuum step lies 0.26 ± 0.05 V from that of the stack with no layer, for an unknown cause. So the zero of these shifts is unsure by about that much, and those from the blank were mostly more negative than the measured ones.", "r2SCAN": {"vacuum_step_hafnia_less_silica_eV": -1.132, "slab_gap_eV": 2.936, "highest_filled_state_shares": {"O": 0.95, "Si": 0.0, "Hf": 0.04, "Hg": 0.01, "Zr": 0.0}, "lowest_empty_state_shares": {"O": 0.49, "Si": 0.03, "Hf": 0.02, "Hg": 0.39, "Zr": 0.07}, "threshold_shift_V": -0.812, "largest_force_left_eV_per_angstrom": 0.115, "dopants": {"Hg": {"effective_coordination_number": 2.21, "oxygen_bond_angstrom": 2.041, "share_of_its_oxygens_on_Si": 0.4, "share_of_its_oxygens_on_Hf": 0.6}, "Zr": {"effective_coordination_number": 4.84, "oxygen_bond_angstrom": 2.049, "share_of_its_oxygens_on_Si": 0.5, "share_of_its_oxygens_on_Hf": 0.44}}, "Si_O_Si_bridges": 42, "oxygens_on_one_Si": 13, "O_O_bonds": 0}, "structure_from_the_learned_potentials": {"cell_angstrom": [10.5, 10.5, 29.0], "elements": "O O O O O Si Si O Si Si Si Si O O O O O O Si O O O Si O Si Si O Si Si O O O O O O Si O O O O Si O O O O Si Si Si O O O Si Si Si O O O O O O O Si O O O Si O O Si Si O O Hf Hf O Hf Hf O Hf O O O O O Hf O O O O Hf O O Hf Hf Hf Hf Hf O Hf O O Hf Hf O O O O O O O O Hf O O Hf O Hf O O O O O Hf O O Hf O O O O O Hf O O O O Hf O Hf O O O Hf O O Hg Hg Zr Zr Hg O Zr O O Hg O O O O O Zr O O O", "tags": "11100010101011010011110001001100010111001110101101010011110111000111000021212112221112111112212111112221211122222222222121111112212221112112122211111111111111111111", "positions_angstrom": [[7.031, 0.721, 9.331], [1.02, 8.103, 9.127], [8.42, 6.836, 12.122], [3.056, 2.138, 5.167], [9.836, 2.84, 7.46], [6.588, 8.017, 8.416], [7.974, 6.515, 10.613], [6.633, 6.939, 7.212], [2.636, 8.22, 9.123], [5.746, 5.693, 6.724], [4.564, 4.524, 12.855], [9.728, 3.36, 5.905], [8.992, 10.185, 10.451], [0.527, 8.625, 14.595], [7.892, 8.933, 8.262], [2.701, 1.795, 11.002], [4.562, 0.267, 6.334], [6.863, 2.815, 7.4], [7.452, 3.961, 11.882], [0.01, 2.681, 14.383], [4.224, 4.949, 14.353], [6.712, 7.293, 9.89], [1.737, 2.535, 6.0], [1.404, 1.349, 7.077], [3.181, 6.99, 6.58], [0.339, 6.7, 9.561], [0.522, 5.616, 8.409], [4.098, 9.515, 7.201], [9.809, 10.129, 11.829], [3.52, 0.524, 13.304], [2.936, 9.624, 8.352], [5.341, 8.984, 8.09], [10.031, 4.957, 6.03], [0.536, 3.236, 11.805], [1.696, 6.51, 6.179], [1.101, 1.921, 11.026], [3.171, 7.871, 10.629], [2.115, 7.258, 13.017], [3.284, 7.019, 8.214], [5.412, 4.876, 8.086], [7.117, 2.778, 16.799], [0.524, 1.843, 9.541], [4.267, 2.965, 12.631], [1.871, 3.975, 6.769], [5.35, 7.311, 19.047], [6.883, 3.196, 5.805], [2.614, 6.663, 11.59], [10.305, 3.772, 13.15], [3.531, 8.483, 6.078], [0.283, 5.221, 13.601], [0.426, 2.668, 5.045], [3.883, 1.497, 12.078], [5.512, 3.273, 8.2], [0.095, 1.511, 8.032], [9.268, 6.86, 9.712], [7.702, 4.891, 10.583], [1.143, 6.205, 10.932], [8.672, 3.93, 12.969], [6.562, 4.777, 5.675], [5.182, 0.838, 11.323], [7.311, 2.404, 11.454], [8.348, 10.304, 8.982], [9.449, 0.382, 7.934], [4.343, 6.039, 6.0], [8.344, 2.953, 5.197], [6.297, 1.621, 10.451], [5.49, 2.821, 9.722], [3.718, 5.485, 11.811], [0.892, 5.282, 6.87], [4.426, 1.811, 5.958], [4.299, 2.592, 7.381], [5.72, 2.302, 5.11], [7.339, 1.769, 23.525], [0.92, 2.904, 16.272], [2.086, 0.626, 23.945], [0.487, 2.792, 19.827], [3.838, 1.776, 23.525], [5.606, 9.484, 20.396], [0.512, 8.281, 19.767], [2.083, 5.879, 23.953], [0.335, 3.029, 21.946], [9.086, 8.319, 23.894], [5.646, 4.182, 20.363], [8.193, 3.646, 15.829], [3.859, 8.523, 19.812], [5.59, 0.626, 23.948], [3.724, 6.676, 16.811], [8.896, 9.857, 16.004], [8.981, 0.096, 13.14], [8.959, 0.106, 18.084], [7.884, 6.468, 19.683], [0.333, 5.555, 22.138], [3.833, 7.029, 23.522], [8.955, 5.232, 18.733], [9.086, 9.687, 22.416], [5.494, 7.89, 17.097], [7.154, 8.252, 19.804], [0.007, 9.139, 17.977], [6.943, 2.774, 19.836], [9.027, 9.262, 20.092], [9.083, 5.877, 23.955], [0.335, 1.772, 23.525], [5.587, 9.69, 22.42], [9.627, 1.376, 19.457], [5.585, 5.882, 23.952], [8.902, 7.158, 14.631], [5.552, 3.142, 16.513], [10.486, 8.688, 11.881], [7.338, 0.304, 22.127], [5.585, 3.068, 23.9], [9.086, 3.064, 23.908], [2.085, 9.693, 22.416], [2.082, 8.32, 23.888], [0.335, 8.281, 21.935], [7.336, 7.026, 23.524], [0.335, 0.308, 22.13], [9.085, 4.436, 22.433], [7.345, 3.027, 21.946], [5.582, 8.322, 23.894], [2.39, 7.212, 19.313], [3.836, 8.281, 21.936], [0.086, 6.399, 19.15], [1.857, 5.643, 18.14], [1.989, 4.304, 20.315], [7.404, 1.467, 17.792], [4.33, 4.688, 16.375], [7.418, 3.863, 18.162], [7.34, 8.276, 21.938], [3.835, 5.554, 22.139], [4.978, 8.762, 15.334], [3.839, 0.307, 22.132], [5.586, 4.442, 22.43], [2.087, 3.067, 23.9], [2.262, 1.578, 15.965], [2.062, 9.52, 20.296], [9.132, 3.971, 20.297], [0.334, 7.028, 23.522], [3.708, 4.54, 18.335], [3.785, 3.157, 19.792], [9.084, 0.621, 23.946], [5.277, 1.831, 19.512], [7.338, 5.553, 22.138], [2.083, 4.44, 22.429], [3.837, 3.029, 21.943], [7.247, 8.896, 17.87], [1.964, 9.914, 13.891], [2.872, 7.082, 14.948], [10.004, 7.978, 16.293], [7.858, 5.564, 15.346], [5.926, 10.482, 15.168], [8.831, 6.251, 16.913], [10.237, 7.162, 13.098], [4.174, 9.331, 17.972], [6.14, 6.06, 16.163], [3.184, 0.328, 17.157], [7.13, 1.596, 15.226], [2.208, 1.983, 19.17], [10.005, 1.472, 16.74], [1.038, 6.814, 16.671], [0.586, 0.641, 11.848], [9.028, 1.009, 14.932], [2.266, 4.406, 16.282], [0.333, 3.97, 18.061], [6.208, 4.637, 12.707]]}, "structure_after_r2SCAN": {"cell_angstrom": [10.5, 10.5, 29.0], "elements": "O O O O O Si Si O Si Si Si Si O O O O O O Si O O O Si O Si Si O Si Si O O O O O O Si O O O O Si O O O O Si Si Si O O O Si Si Si O O O O O O O Si O O O Si O O Si Si O O Hf Hf O Hf Hf O Hf O O O O O Hf O O O O Hf O O Hf Hf Hf Hf Hf O Hf O O Hf Hf O O O O O O O O Hf O O Hf O Hf O O O O O Hf O O Hf O O O O O Hf O O O O Hf O Hf O O O Hf O O Hg Hg Zr Zr Hg O Zr O O Hg O O O O O Zr O O O", "tags": "11100010101011010011110001001100010111001110101101010011110111000111000021212112221112111112212111112221211122222222222121111112212221112112122211111111111111111111", "positions_angstrom": [[7.048, 0.726, 9.378], [0.996, 8.09, 9.122], [8.362, 6.866, 12.112], [3.056, 2.138, 5.167], [9.836, 2.84, 7.46], [6.588, 8.017, 8.416], [7.926, 6.508, 10.615], [6.633, 6.939, 7.212], [2.615, 8.212, 9.128], [5.746, 5.693, 6.724], [4.444, 4.466, 12.889], [9.728, 3.36, 5.905], [9.003, 10.1, 10.437], [0.412, 8.546, 14.642], [7.892, 8.933, 8.262], [2.625, 1.768, 11.035], [4.562, 0.267, 6.334], [6.863, 2.815, 7.4], [7.341, 3.976, 11.926], [-0.196, 2.613, 14.404], [4.023, 4.842, 14.38], [6.683, 7.304, 9.887], [1.737, 2.535, 6.0], [1.404, 1.349, 7.077], [3.181, 6.99, 6.58], [0.305, 6.689, 9.563], [0.522, 5.616, 8.409], [4.098, 9.515, 7.201], [9.788, 10.025, 11.828], [3.439, 0.436, 13.289], [2.936, 9.624, 8.352], [5.341, 8.984, 8.09], [10.031, 4.957, 6.03], [0.396, 3.151, 11.833], [1.696, 6.51, 6.179], [1.024, 1.87, 11.054], [3.115, 7.839, 10.645], [2.025, 7.206, 13.033], [3.284, 7.019, 8.214], [5.412, 4.876, 8.086], [6.914, 2.7, 16.789], [0.491, 1.828, 9.55], [4.211, 2.898, 12.645], [1.871, 3.975, 6.769], [5.063, 7.188, 19.07], [6.883, 3.196, 5.805], [2.543, 6.631, 11.606], [10.187, 3.719, 13.18], [3.531, 8.483, 6.078], [0.269, 5.15, 13.574], [0.426, 2.668, 5.045], [3.815, 1.434, 12.088], [5.512, 3.273, 8.2], [0.095, 1.511, 8.032], [9.227, 6.804, 9.701], [7.6, 4.895, 10.619], [1.094, 6.168, 10.923], [8.569, 3.985, 12.997], [6.562, 4.777, 5.675], [5.116, 0.801, 11.305], [7.214, 2.411, 11.512], [8.35, 10.297, 8.987], [9.449, 0.382, 7.934], [4.343, 6.039, 6.0], [8.344, 2.953, 5.197], [6.25, 1.608, 10.475], [5.468, 2.809, 9.716], [3.627, 5.435, 11.829], [0.892, 5.282, 6.87], [4.426, 1.811, 5.958], [4.299, 2.592, 7.381], [5.72, 2.302, 5.11], [6.992, 1.58, 23.58], [0.659, 2.802, 16.308], [1.74, 0.436, 24.0], [0.142, 2.621, 19.882], [3.492, 1.587, 23.58], [5.268, 9.321, 20.454], [0.186, 8.108, 19.832], [1.736, 5.69, 24.008], [-0.011, 2.84, 22.001], [8.74, 8.13, 23.949], [5.311, 4.009, 20.411], [8.02, 3.625, 15.906], [3.531, 8.349, 19.869], [5.244, 0.436, 24.003], [3.473, 6.546, 16.885], [8.628, 9.679, 16.01], [8.915, -0.053, 13.124], [8.638, -0.055, 18.092], [7.565, 6.333, 19.729], [-0.013, 5.365, 22.193], [3.487, 6.84, 23.578], [8.656, 5.124, 18.786], [8.74, 9.498, 22.471], [5.204, 7.823, 17.148], [6.842, 8.124, 19.868], [-0.303, 8.986, 18.04], [6.64, 2.653, 19.868], [8.714, 9.103, 20.167], [8.737, 5.688, 24.01], [-0.011, 1.583, 23.581], [5.241, 9.501, 22.475], [9.248, 1.246, 19.477], [5.239, 5.692, 24.007], [8.816, 6.968, 14.651], [5.371, 3.089, 16.442], [10.49, 8.597, 11.889], [6.992, 0.115, 22.182], [5.239, 2.878, 23.955], [8.74, 2.875, 23.963], [1.739, 9.504, 22.471], [1.736, 8.131, 23.943], [-0.012, 8.091, 21.99], [6.99, 6.837, 23.58], [-0.012, 0.118, 22.185], [8.739, 4.247, 22.488], [6.999, 2.838, 22.002], [5.236, 8.132, 23.949], [2.089, 7.018, 19.403], [3.49, 8.092, 21.991], [-0.205, 6.22, 19.245], [1.594, 5.443, 18.254], [1.667, 4.139, 20.348], [7.147, 1.35, 17.728], [4.081, 4.591, 16.412], [7.134, 3.739, 18.201], [6.994, 8.087, 21.993], [3.488, 5.364, 22.194], [4.685, 8.813, 15.444], [3.493, 0.118, 22.187], [5.239, 4.252, 22.485], [1.741, 2.878, 23.955], [2.028, 1.5, 16.02], [1.728, 9.339, 20.351], [8.789, 3.83, 20.345], [-0.012, 6.839, 23.577], [3.418, 4.299, 18.359], [3.466, 2.945, 19.841], [8.738, 0.431, 24.001], [4.992, 1.677, 19.5], [6.991, 5.364, 22.194], [1.736, 4.251, 22.484], [3.491, 2.84, 21.998], [6.934, 8.857, 17.952], [1.902, 9.803, 13.922], [2.589, 6.902, 15.018], [9.824, 7.845, 16.326], [7.619, 5.511, 15.411], [5.722, 10.47, 15.203], [8.542, 6.227, 16.998], [10.16, 7.078, 13.117], [3.798, 9.169, 18.037], [5.889, 6.032, 16.18], [2.869, 0.169, 17.176], [7.007, 1.537, 15.18], [1.863, 1.788, 19.266], [9.784, 1.297, 16.742], [0.797, 6.652, 16.781], [0.535, 0.567, 11.856], [8.863, 0.822, 14.934], [2.012, 4.295, 16.304], [0.044, 3.802, 18.099], [6.088, 4.635, 12.757]]}, "run_times": ["melt and quench of 2 cells with the learned potential PET-MAD, 64 runs (164 atoms): 2,432 to 6,068 s each on 4 vCPUs (AMD EPYC, Intel Xeon).", "r²SCAN relaxation, 117 runs (164 atoms): 139 to 2,108 s each on 16 vCPUs (AMD EPYC, Intel Xeon).", "HSE06 single point, 2 runs (164 atoms): 415 to 482 s each on 16 vCPUs (AMD EPYC)."]}